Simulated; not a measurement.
{"formula": "Ti2ZnIn2", "space_group": "Cmmm", "property": "magnetic ordering temperature, exchange couplings and magnons", "method": {"name": "r²SCAN linear response, with a classical Monte Carlo", "program": "The DFT code and UppASD 6.0.2"}, "notes": ["The spins are turned slightly, with all the electrons free to relax, and the energy is mapped on E = −Σ J e·e over pairs of unit vectors, so a positive J favours parallel spins.", "The model leaves out anisotropy, which can hold a collinear order against a small gain.", "The Curie–Weiss temperature is much rougher than an ordering temperature, and can have the wrong sign where couplings compete.", "A coupling's neighbours are the number of such pairs that an atom of its first site has, on average.", "The remaining notes are on the crystal's structure and ground state.", "r²SCAN can give a metal moments that are too large, or that the real one lacks, and can choose the wrong order."], "caution": "Some of these results are doubtful; see the notes after them.", "structure": {"cell": {"a": 2.963, "b": 20.965, "c": 3.037}, "sites": [["Ti", "4i", 0, 0.0838, 0], ["Zn", "2c", 0.5, 0, 0.5], ["In", "4j", 0, 0.3148, 0.5]], "relaxed_in": "r²SCAN", "starting_structure": "a calculated one from the Alexandria database"}, "values": {"neel_temperature_K": null, "mean_field_temperature_K": null, "curie_weiss_temperature_K": 260, "model_keeps_the_order": false, "magnon_bandwidth_meV": null, "mean_spins_with_what_they_induce_μB": {"Ti": 1.0}, "chief_couplings": [{"pair": "Ti–Ti", "distance_Å": 2.96, "neighbours": 2, "spins": "parallel", "J_meV": 25.6}, {"pair": "Ti–Ti", "distance_Å": 3.04, "neighbours": 2, "spins": "opposed", "J_meV": 6.5}, {"pair": "Ti–Ti", "distance_Å": 3.52, "neighbours": 1, "spins": "parallel", "J_meV": 0.37}, {"pair": "Ti–Ti", "distance_Å": 4.24, "neighbours": 4, "spins": "opposed", "J_meV": -1.3}, {"pair": "Ti–Ti", "distance_Å": 4.65, "neighbours": 2, "spins": "opposed", "J_meV": -8.2}, {"pair": "Ti–Ti", "distance_Å": 5.51, "neighbours": 4, "spins": "opposed", "J_meV": 1.5}, {"pair": "Ti–Ti", "distance_Å": 6.76, "neighbours": 4, "spins": "parallel", "J_meV": -4.3}, {"pair": "Ti–Ti", "distance_Å": 9.11, "neighbours": 2, "spins": "opposed", "J_meV": 3.2}, {"pair": "Ti–Ti", "distance_Å": 12.5, "neighbours": 4, "spins": "parallel", "J_meV": 0.8}, {"pair": "Ti–Ti", "distance_Å": 12.5, "neighbours": 2, "spins": "parallel", "J_meV": 0.3}]}, "ground_state": {"method": "r²SCAN", "program": "dft", "energy_above_hull_meV_per_atom": 90, "magnetic_order": "antiferromagnetic"}, "notes_on_the_results": {"notes": ["With all its spins parallel, the crystal lies 7.0 meV per spin above this order in r²SCAN, which is far more than in the model. So its spins don't follow the model, and none of these values can be relied on.", "In this calculation it is a metal.", "All of one atom's couplings add up to: Ti +46.4 meV. In such a sum each counts as positive where it favours this order. The model fades them out between 12 and 24 Å, and each sum is of the faded ones, though the chief couplings are given whole. In the model, parallel spins lie 10 meV per spin below this order, with the structure held.", "Cooled in UppASD, the model ends in a spiral or canted state, 22 meV per spin below this order. That gain is 48.1% of the cooled state's energy. In that state the Ti–Ti pairs at 3.04 Å that are opposed in this order have a mean cosine of +0.12, and the Ti–Ti pairs at 6.76 Å that are parallel in this order have a mean cosine of −0.97.", "In a classical Monte Carlo (UppASD) the cooled state orders at 247 K, against 341 K in mean field. Since that state isn't the collinear order that was calculated, neither of its temperatures is given as a value. Couplings from small turns may not hold so far from the calculated order, so they suggest only that turning some spins would lower it. Moments this small change their size as they turn, which the model leaves out, so the temperatures may be wrong by a factor of two or more.", "The response is on a k-mesh of 640 points, with a smearing of 0.1 eV.", "A metal's distant couplings converge slowly. In our test on 142 metals of up to 16 atoms, by the force theorem, a k-mesh 1.5 times as fine, with the couplings faded out by 36 Å, changed the mean-field temperature by a median 1%. It changed those stiffnesses and magnon speeds that we would give as values by a median 3%, and one in ten by over 14%, and it reversed the order's stability against small turns in 9 of the metals."]}, "run_times": {"this_property": ["r²SCAN single point (10 atoms, 135 k-points, spin-polarised, light settings): 14 s on 4 vCPUs (Intel Xeon).", "r²SCAN single point with exchange couplings (10 atoms, 640 k-points, spin-polarised): 34 min on 16 vCPUs (Intel Xeon).", "UppASD, classical Heisenberg Monte Carlo temperature scan with the model's ground state (4 spins and 2,444 couplings per cell, supercells of some thousands of spins): 14 min on 4 vCPUs (AMD EPYC).", "Together these used 9.9 vCPU-hours."]}}